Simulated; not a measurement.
{"material": "amorphous Si₅₅C₃₅H₁₀ at 2.130 g/cm³", "nominal_atomic_percent": {"C": 35.0, "H": 10.0, "Si": 55.0}, "how_its_cells_were_made": "Learned potentials (NEPs) cooled 6 melts of about 107 atoms (starting temperature 2900 to 3500 K) at 7.7 to 470 K/ps, at the stated density. Of several coolings of each, the amorphous one of lowest energy was annealed by the learned potential PET-MAD. The amorphous ones were 6 from the NEP fitted to PBEsol. VASP, in r²SCAN+rVV10 without spin, then relaxed each glass's atoms at 0 K. Springs hindered gas molecules from forming while it was hot. The density is an input. So fast a quench leaves far more dangling bonds than a real film has, and the composition may really crystallise or unmix.", "cell": "Number 4 of 6. One cell's values scatter about the glass's.", "atoms_in_the_cell": {"C": 37, "H": 10, "Si": 58}, "structure": {"method": "A learned potential's quench, last relaxed in r²SCAN+rVV10 by our DFT code.", "cubic_cell_side_angstrom": 11.755, "positions_angstrom": {"C": [[8.24, 9.59, 2.44], [2.77, 9.92, 10.16], [11.61, 11.41, 2.33], [5.37, 6.54, 1.73], [7.67, 0.45, 7.27], [7.89, 10.39, 9.57], [1.8, 2.14, 5.84], [5.36, 10.95, 11.3], [2.26, 11.42, 7.57], [4.33, 9.43, 6.02], [11.27, 8.98, 3.9], [7.17, 8.47, 11.59], [3.82, 4.95, 3.73], [2.74, 7.94, 3.38], [9.55, 1.11, 10.01], [2.66, 11.23, 4.3], [11.58, 11.69, 5.57], [6.17, 11.31, 4.6], [6.46, 1.54, 9.69], [2.81, 11.43, 1.18], [1.72, 8.57, 6.0], [0.95, 8.98, 0.84], [3.38, 1.09, 10.19], [3.45, 2.91, 8.29], [7.85, 0.1, 0.46], [11.36, 11.04, 8.84], [0.44, 0.49, 11.47], [1.02, 5.86, 0.45], [9.1, 10.76, 4.59], [4.24, 9.12, 1.0], [5.01, 10.56, 8.56], [4.48, 1.99, 3.55], [1.27, 2.02, 2.48], [10.01, 9.93, 11.46], [4.58, 0.88, 6.27], [0.78, 2.2, 8.81], [7.29, 9.56, 6.77]], "H": [[8.51, 2.76, 0.34], [7.06, 5.74, 11.51], [6.29, 8.54, 4.4], [4.73, 3.55, 10.62], [8.45, 3.02, 8.21], [8.11, 6.63, 1.7], [7.96, 5.9, 4.79], [9.34, 1.83, 5.25], [6.85, 2.21, 5.31], [1.87, 9.16, 6.91]], "Si": [[6.96, 6.83, 0.77], [8.67, 6.98, 5.55], [0.51, 7.49, 11.45], [9.14, 1.44, 0.09], [6.83, 10.75, 8.13], [2.92, 9.32, 4.78], [10.96, 6.25, 6.01], [4.27, 8.9, 9.3], [6.85, 0.02, 10.66], [4.13, 3.41, 4.54], [0.84, 8.29, 2.65], [4.15, 7.78, 2.14], [9.66, 10.94, 9.89], [11.41, 0.99, 9.76], [2.58, 9.74, 0.31], [7.91, 8.5, 9.84], [3.59, 2.46, 6.52], [10.88, 10.59, 7.03], [8.33, 9.91, 0.69], [1.86, 3.86, 9.03], [10.91, 10.85, 3.98], [0.47, 6.04, 2.17], [4.77, 2.34, 9.72], [9.23, 8.94, 3.84], [0.83, 5.9, 7.87], [11.44, 1.27, 1.34], [7.22, 7.83, 7.42], [1.35, 10.19, 8.88], [2.54, 2.78, 1.22], [8.69, 10.8, 6.41], [4.44, 0.39, 4.43], [8.05, 1.68, 8.74], [7.65, 11.06, 3.45], [11.56, 10.52, 0.62], [0.41, 5.08, 4.23], [4.67, 11.02, 1.25], [6.45, 0.92, 5.94], [6.64, 0.64, 1.79], [11.64, 8.52, 5.73], [4.13, 11.22, 10.03], [2.27, 0.94, 11.68], [4.04, 11.0, 7.09], [10.19, 8.21, 10.54], [0.42, 7.94, 9.15], [1.76, 4.4, 11.5], [2.42, 1.29, 8.64], [5.46, 9.1, 11.34], [0.83, 2.73, 4.2], [6.05, 9.66, 5.38], [4.91, 4.92, 2.31], [5.0, 2.53, 1.9], [1.76, 0.1, 2.68], [2.62, 6.2, 4.26], [4.57, 7.88, 7.18], [10.81, 1.68, 5.36], [0.41, 2.49, 7.04], [1.65, 0.21, 5.82], [2.51, 6.89, 6.5]]}}, "density": {"method": "It's an input.", "g_per_cm3": 2.13}, "pressure": {"method": "The static pressure at that density, in r²SCAN+rVV10 by our DFT code.", "known_error": "It was within 1.5 GPa of VASP's in 19 films. It depends on the quench, and isn't a prediction of a deposited film's stress.", "gpa": -3.4}, "thermal_conductivity": {"method": "Calculated by the harmonic theory of Allen and Feldman, in r²SCAN+rVV10 without spin, by our plane-wave PAW DFT code. That relaxed the cell's atoms again at its volume, to 0.003 eV/Å, and found its force constants by perturbation theory, at 500 eV and the k-point (¼, ¼, ¼). They were interpolated to 4×4×4 wavevectors. The long-ranged forces of the Born charges are left out in this cell, where the filled and empty levels at that k-point, which may be a defect's, lie within 0.5 eV, and the levels there are smeared by 0.05 eV. A mode's diffusivity sums its couplings to the others by the heat flux, and we gave that sum's delta function a Gaussian's standard deviation of 1.5 meV, which is four spacings of the lower half of the modes. The modes have Bose–Einstein statistics, and the structure is frozen at every temperature. Anharmonicity, the long free paths of sound waves, any electrons' heat and a film's interfaces are left out.", "known_error": "It failed its check, and can read far too low. For 17 films of silicon nitride, silicon and carbon at room temperature, it gave a median 0.7 of the measured value, and 0.4 to 1.0 for eight in ten. It told them apart no better than one constant does. Hydrogenated silicon came out at a third of the measured value, and a bulk diamond-like carbon at under a tenth. Three carbon films read 0.8 to 1.5 at room temperature, and 0.4 to 0.9 at 100 K.", "cautions": ["Some of these results are doubtful; see the notes after them."], "at_300_k_w_per_m_k": 0.729, "along_x_y_and_z_at_300_k_w_per_m_k": [0.827, 0.499, 0.86], "by_temperature_w_per_m_k": {"100 K": 0.353, "150 K": 0.511, "200 K": 0.615, "250 K": 0.683, "300 K": 0.729, "400 K": 0.784, "500 K": 0.814, "600 K": 0.832}, "notes_on_the_results": {"cautions": ["In this cell, halving or doubling the Gaussian changes the value at 100 K by 16%."]}}, "notes_on_the_results": {"remarks": ["The cells that count have small voids, as 3% of their volume lies over 2.5 Å from any atom."]}, "run_times": ["r²SCAN+rVV10 relaxation, perturbation theory and Allen–Feldman sums in our DFT code (105 atoms): 607 s on 16 vCPUs (AMD EPYC)."]}